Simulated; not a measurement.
{"material": "amorphous Ti₇₇Ta₁₃Bi₅Ga₅ oxide", "family": "optical oxide films and glasses", "design": {"base": "Ti", "second": "Ta", "second_percent": 13, "third": "Bi", "third_percent": 5, "fourth": "Ga", "fourth_percent": 5}, "nominal_atomic_percent": {"Bi": 1.66, "Ga": 1.66, "O": 66.83, "Ta": 4.31, "Ti": 25.54}, "method": "One cell of this glass, which learned potentials quenched from the melt and DFT then relaxed. One cell's values scatter about the glass's. Springs kept the hot anions from pairing. So fast a quench leaves more disorder than a real glass has, and the composition may really crystallise or unmix. VASP then calculated the cells in r²SCAN+rVV10 at one k-point, without spin. A cell counts as relaxed if no force is over 0.15 eV/Å. A learned potential proposes how the ions follow a strain or a field, and directions in which it slides are pinned. That can leave one cell's modulus a fifth too high. The moduli are Voigt's averages, an upper bound. Neighbours are counted within 1.32 times the cation's usual distance to its three nearest anions, and their means are over the cations. The mean bond length averages each kind of bond's median. The formation energy is from the elements' crystals and molecules, whose runs had their own cutoff and k-meshes, with no correction. The electrons' responses are plain r²SCAN's. The spectrum is of independent electrons on a finer mesh, with the empty bands raised by HSE06's shift. Tauc's line is fitted where α is 30,000 to 200,000 per cm, and no gap is given where it ends well below the cells' lowest transitions. The index is at 633 nm, from ε∞ in a finite field, with that spectrum's dispersion.", "check_against_measurements": {"summary": "Against measurements on dense films and bulk glasses of oxides and oxynitrides, this method's mean error, and its root-mean-square error in a change, were: density 1% low and 5% (45 cases); Young's modulus 18% low and 21% (29 cases); index 1% high and 3% (34 cases); dielectric constant κ 3% low and 37% (76 cases); Tauc gap 13% low and 23% (31 cases, and 1 with no value). Over amorphous materials of all sorts, they were 1% high and 2% for 50 bond lengths, and 1% high and 13% for 53 coordination numbers. No formation energy or thermal conductivity was compared.", "properties": {"density": {"bar": "met", "least_change_taken_as_resolved": "12%"}, "Young's modulus": {"bar": "missed, with an error in a change of 21% (23% among films), against a bar of 11% and 64% for predicting no change", "least_change_taken_as_resolved": "26%"}, "refractive index": {"bar": "missed, with an error in a change of 4.1% among films, against a bar of 3.5% and 19% for predicting no change", "least_change_taken_as_resolved": "7%"}, "dielectric constant κ": {"bar": "missed, with an error in a change of 37% (45% among films), against a bar of 15% and 90% for predicting no change", "least_change_taken_as_resolved": "57%"}, "Tauc gap": {"bar": "missed, with an error in a change of 23%, against a bar of 9% and 39% for predicting no change", "least_change_taken_as_resolved": "26%"}, "mean bond length": {"bar": "missed, with an error in a change of 2.7% among films, against a bar of 2% and 22% for predicting no change", "least_change_taken_as_resolved": "4%"}, "mean coordination number": {"bar": "missed, with an error in a change of 13% (15% among films), against a bar of 10% and 69% for predicting no change", "least_change_taken_as_resolved": "17%"}}}, "atoms_in_the_cell": {"Bi": 1, "Ga": 1, "O": 65, "Ta": 4, "Ti": 26}, "density_g_per_cm3": 4.588, "youngs_modulus_gpa": 105.906, "mean_coordination": 5.375, "mean_bond_length_angstrom": 1.933, "formation_energy_ev_per_atom": -3.172, "bulk_modulus_gpa": 77.06, "shear_modulus_gpa": 41.664, "failures": [], "structure_from_the_learned_potential": {"cubic_cell_side_angstrom": 10.586, "positions_angstrom": {"Bi": [[1.971, 8.114, 9.478]], "Ga": [[7.736, 6.503, 2.622]], "O": [[0.011, 6.129, 5.624], [5.071, 3.465, 0.935], [10.519, 4.317, 0.539], [1.769, 7.97, 6.718], [9.761, 2.564, 9.14], [1.069, 6.957, 0.555], [2.152, 9.991, 8.146], [4.47, 9.161, 2.335], [1.775, 1.962, 7.436], [7.553, 0.094, 3.08], [8.843, 7.662, 7.187], [10.421, 1.44, 0.96], [4.841, 6.688, 4.731], [6.738, 2.535, 7.642], [3.953, 4.1, 3.441], [6.738, 6.482, 0.762], [8.394, 2.478, 1.955], [4.426, 8.55, 7.264], [1.175, 9.496, 0.349], [7.244, 9.642, 8.156], [3.603, 5.916, 7.156], [2.208, 5.993, 4.778], [3.526, 8.82, 4.636], [1.866, 1.284, 9.861], [1.741, 10.432, 5.124], [3.968, 2.807, 8.767], [4.219, 6.484, 1.88], [9.798, 1.579, 6.715], [1.72, 5.478, 2.553], [5.518, 4.688, 9.199], [6.139, 5.111, 6.641], [7.485, 2.745, 4.802], [7.086, 4.743, 2.916], [7.635, 3.957, 0.133], [0.591, 5.769, 8.006], [6.142, 7.071, 8.491], [8.553, 5.57, 8.901], [8.204, 6.275, 4.511], [3.471, 0.86, 1.618], [5.301, 10.39, 4.405], [6.62, 8.331, 5.672], [6.544, 7.912, 2.809], [1.622, 10.196, 2.671], [3.485, 1.6, 4.062], [4.144, 3.268, 6.182], [0.674, 7.968, 3.569], [9.852, 10.339, 8.737], [5.744, 2.122, 2.823], [9.534, 6.651, 2.216], [9.505, 9.369, 5.273], [8.801, 4.249, 6.399], [2.779, 5.46, 9.909], [7.475, 0.479, 5.899], [1.654, 2.378, 2.515], [6.483, 8.944, 10.541], [1.37, 3.036, 5.127], [4.651, 0.072, 9.147], [4.112, 8.169, 10.176], [3.749, 0.612, 6.665], [9.227, 8.24, 10.506], [10.092, 1.048, 3.721], [2.723, 3.575, 0.86], [8.169, 0.383, 0.305], [9.767, 9.549, 2.326], [9.94, 4.301, 3.687]], "Ta": [[5.264, 7.903, 1.177], [3.302, 10.393, 3.453], [5.506, 9.02, 8.844], [9.463, 5.893, 7.258]], "Ti": [[6.755, 3.38, 1.774], [8.327, 4.531, 4.558], [1.542, 5.124, 0.733], [5.439, 8.458, 4.257], [3.745, 2.626, 2.255], [3.546, 5.764, 3.487], [6.594, 1.06, 4.152], [8.094, 2.155, 6.464], [1.522, 0.678, 0.966], [8.069, 9.177, 6.373], [3.162, 1.024, 8.534], [1.811, 6.237, 6.575], [0.141, 1.333, 8.239], [8.936, 0.606, 1.988], [10.351, 8.076, 1.306], [2.828, 2.133, 5.825], [0.404, 2.683, 3.697], [2.847, 9.52, 6.438], [6.967, 5.693, 9.706], [0.18, 9.829, 4.085], [5.359, 3.657, 7.508], [5.176, 6.635, 6.71], [3.936, 4.058, 10.097], [8.453, 9.689, 9.693], [9.328, 3.042, 0.245], [0.405, 6.231, 3.797]]}}, "structure_relaxed_by_dft": {"cubic_cell_side_angstrom": 10.596, "positions_angstrom": {"Bi": [[1.974, 8.122, 9.482]], "Ga": [[7.754, 6.516, 2.618]], "O": [[0.016, 6.12, 5.631], [5.072, 3.465, 0.934], [10.537, 4.331, 0.548], [1.766, 7.974, 6.733], [9.787, 2.561, 9.149], [1.077, 6.974, 0.587], [2.155, 10.0, 8.17], [4.438, 9.128, 2.344], [1.768, 1.948, 7.449], [7.571, 0.121, 3.081], [8.865, 7.687, 7.194], [10.432, 1.462, 0.959], [4.854, 6.691, 4.741], [6.732, 2.55, 7.646], [3.954, 4.1, 3.46], [6.748, 6.486, 0.764], [8.406, 2.486, 1.936], [4.424, 8.562, 7.27], [1.142, 9.507, 0.359], [7.244, 9.652, 8.165], [3.608, 5.93, 7.174], [2.212, 5.997, 4.792], [3.544, 8.827, 4.669], [1.92, 1.28, 9.911], [1.751, 10.433, 5.12], [3.956, 2.812, 8.767], [4.216, 6.459, 1.871], [9.796, 1.578, 6.713], [1.728, 5.475, 2.566], [5.5, 4.697, 9.202], [6.148, 5.119, 6.662], [7.496, 2.75, 4.801], [7.106, 4.75, 2.905], [7.64, 3.969, 0.125], [0.585, 5.791, 8.024], [6.132, 7.08, 8.501], [8.543, 5.562, 8.881], [8.198, 6.282, 4.529], [3.506, 0.855, 1.643], [5.318, 10.387, 4.372], [6.624, 8.348, 5.69], [6.549, 7.926, 2.813], [1.627, 10.201, 2.673], [3.499, 1.594, 4.085], [4.123, 3.276, 6.194], [0.682, 7.983, 3.624], [9.861, 10.337, 8.73], [5.757, 2.139, 2.828], [9.556, 6.693, 2.233], [9.497, 9.411, 5.267], [8.808, 4.25, 6.395], [2.775, 5.471, 9.916], [7.465, 0.488, 5.904], [1.679, 2.34, 2.498], [6.478, 8.949, 10.562], [1.358, 3.016, 5.103], [4.671, 0.081, 9.144], [4.109, 8.183, 10.184], [3.737, 0.606, 6.666], [9.226, 8.23, 10.488], [10.113, 1.06, 3.707], [2.731, 3.6, 0.876], [8.188, 0.382, 0.291], [9.778, 9.566, 2.333], [9.955, 4.329, 3.684]], "Ta": [[5.262, 7.896, 1.181], [3.309, 10.396, 3.467], [5.514, 9.01, 8.855], [9.473, 5.905, 7.253]], "Ti": [[6.754, 3.39, 1.764], [8.335, 4.537, 4.56], [1.556, 5.149, 0.733], [5.451, 8.456, 4.27], [3.76, 2.628, 2.269], [3.551, 5.768, 3.498], [6.594, 1.068, 4.155], [8.086, 2.162, 6.469], [1.527, 0.694, 0.994], [8.083, 9.195, 6.384], [3.186, 1.013, 8.563], [1.816, 6.236, 6.592], [0.136, 1.327, 8.223], [8.946, 0.611, 1.974], [10.356, 8.113, 1.276], [2.818, 2.129, 5.832], [0.399, 2.688, 3.663], [2.85, 9.514, 6.451], [6.977, 5.667, 9.725], [0.19, 9.823, 4.076], [5.346, 3.671, 7.512], [5.183, 6.648, 6.724], [3.928, 4.057, 10.108], [8.463, 9.693, 9.689], [9.35, 3.056, 0.238], [0.42, 6.23, 3.796]]}}, "run_times": ["melt and quench on the learned potential PET-MAD-S 1.6 (with VASP's single points, to correct its pressure), 6 runs (97 to 103 atoms): 7,560 to 10,864 s each on 4 vCPUs (AMD EPYC).", "r²SCAN+rVV10 relaxation in VASP, 6 runs (97 to 103 atoms): 435 to 2,698 s each on 16 vCPUs (AMD EPYC, Intel Xeon).", "r²SCAN response to a field in VASP, 4 runs (99 to 103 atoms): 1,621 to 2,320 s each on 16 vCPUs (AMD EPYC).", "r²SCAN response to a field in VASP (again, by damped steps, as the Born charges had missed their sum rule), 2 runs (99 to 103 atoms): 2,495 to 3,866 s each on 16 vCPUs (AMD EPYC, Intel Xeon).", "r²SCAN+rVV10 force constants in VASP, 4 runs (99 to 103 atoms): 944 to 4,418 s each on 16 vCPUs (AMD EPYC, Intel Xeon).", "r²SCAN+rVV10 elastic constants in VASP, 6 runs (97 to 103 atoms): 1,710 to 2,871 s each on 16 vCPUs (AMD EPYC, Intel Xeon).", "HSE06 levels in VASP, 4 runs (99 to 103 atoms): 256 to 442 s each on 16 vCPUs (AMD EPYC, Intel Xeon).", "r²SCAN optical spectrum in VASP, 4 runs (99 to 103 atoms): 621 to 1,063 s each on 16 vCPUs (AMD EPYC, Intel Xeon)."]}